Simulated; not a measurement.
{"step": "CH3OH* → CH2OH* + H*", "covered_by": "Cl*, 8 in the cell, or 7.2 a nm²", "face": "Mo(321)", "about": "Part of a network of reactions for the thermal atomic layer deposition of Mo on itself. The slab was cut from the crystal at rev-vdW-DF2's lattice (a = 3.149 Å), and is 8.2 Å thick, with its lowest 45% of atoms held. It has narrow (110) terraces, between close-packed steps. In rev-vdW-DF2's tests of this slab with Cl, CO and an adatom, a finer k-mesh than the energies' moved an energy of adsorption by up to 0.02 eV (0.9%), a wider cell (where the site was the same) by 0.010 eV (0.5%), and more held layers by 0.007 eV (0.4%), where the percentages are of those energies' mean size.", "method": "Plane-wave PAW DFT in our DFT code. rev-vdW-DF2 made the structures and vibrations, from starts that learned potentials proposed, and r²SCAN+rVV10, optB88-vdW and RPBE are single points on those structures. optB88-vdW is close kin to rev-vdW-DF2, so their agreement shows little. RPBE has no dispersion, so it binds large fragments too weakly, to the slab and to each other. A star marks what is adsorbed. Energies are electronic, with no zero-point energy unless they say so. PET-MAD ran with D3 dispersion. The slab is Mo66, with its lowest 30 atoms held, in a cell of 1.11 nm² by 25 Å, with a dipole correction. Its k-mesh is 2×2 shifted for structures and 3×3 for energies, which are extrapolated from a Gaussian smearing of 0.2 eV. Each energy had a search for lower electronic states. rev-vdW-DF2's also tested for a magnet, and the other methods have spin only where it found one. In a bond or a structure the slab's atoms are marked (s) and the layer's (l), and z is from the slab's highest atom under the layer alone. Atoms count as bonded within 1.22 times the sum of their covalent radii plus 0.1 Å, and hollows of different stacking aren't told apart. Wavenumbers are with the slab held still, so by the reduced mass the stretch of a bond to one of its atoms is too low, by up to about half where that atom is much the lighter. The layer is held still too, so the stretch of a heavy atom's bond to one of its light atoms can be several times too low. The layer's copies are spectators, and whatever the equation names is added to them. Every structure has that same count, which stay whole on the slab but are arranged anew, and its energy is taken against the layer alone, as its own search arranged it, which needn't be the lowest way. What is added can squeeze the spectators into the rest of a small cell, which can cost more than on a wide face at this coverage. Only a metal atom that is added, bare or in a complex, may bond to spectators, and not if one of its ligands is their like. Any other bond to one counts as another species, and so as another step. Whether such a layer would form, or last at a process's temperature, isn't tested here. Each reactant and product is at its lowest found, in a cell of its own with the whole layer.", "the_layer_alone_in_rev-vdW-DF2": {"copies_by_their_bonds": {"Cl to 2 Mo": 5, "Cl to 3 Mo": 3}}, "search": "The learned potential PET-MAD began 18 scans and 40 guesses with the bonds half made, tried tops in 64 further arrangements of the spectators, and refined the lowest. DFT tried 3 of its lowest paths, and a lower one may exist. Moves between sites, of the spectators too, are taken to be faster than the step.", "known_errors": ["Against 15 barriers of small molecules on Ru, Rh, Ir and NiAl, derived from measurements (three are those of functionals that match molecular beams, one of them RPBE), the mean absolute error was 0.41 eV (46% of the mean size) in rev-vdW-DF2, 0.50 (55%) in r²SCAN+rVV10, 0.35 (39%) in optB88-vdW and 0.16 (18%) in RPBE. On average rev-vdW-DF2 put the 7 from the gas 0.56 eV (77%) too low, the 5 splittings on the surface 0.29 eV (31%) too low and the 3 recombinations 0.28 eV (22%) too high. In rev-vdW-DF2, 29 differences between them of over 0.2 eV (0.87 on average) were 58% off, and 86% had the right sign. So rev-vdW-DF2 missed our pass mark (0.2 eV and 25%, with differences under 50% off and 85% right in sign). RPBE met it. Trends between faces are barely tested. No measured case had a halogen, a precursor or a large ligand, or was on Mo or a silicide.", "That check is of clean faces. Among spectators only two values were checked, water's binding among O on Ru and CO's barrier to burning among O on Rh (with 0.44 of a layer, against the measured 0.5), and the mean absolute error was 0.18 eV (20% of the mean size) in rev-vdW-DF2, 0.33 (37%) in r²SCAN+rVV10, 0.18 (21%) in optB88-vdW and 0.27 (30%) in RPBE. These are too few for a pass.", "A lower arrangement may exist. A fragment that is no step's reactant has seldom had such a start.", "Of 161 random states and tops on covered faces, a search twice as long from another seed found one lower by over 0.1 eV for 29 (18%), by 1.12 eV at most, and only a higher one for 25. It found one for 1 of the 2 that had none.", "In 14 random cases with no spin in the narrower cells, VASP's r²SCAN+rVV10 gave the saddles' heights over their two ends within 0.008 eV of this program's on average (1.0% of their mean size), and 0.04 eV at worst."], "outcome": "The top is a saddle that was converged on DFT's forces, with a negative curvature along its mode. DFT relaxations from its two sides gave the structures before and after it. Those could stop at 0.05 eV/Å, so either may be a shelf and no true minimum.", "top_above_the_reactants_eV": {"covered": {"rev-vdW-DF2": 1.31, "r²SCAN+rVV10": 1.37, "optB88-vdW": 1.43, "RPBE": 1.46, "range": "0.15 eV, 11% of their mean size (0.12 eV without RPBE)"}, "clean": {"rev-vdW-DF2": 0.67, "r²SCAN+rVV10": 0.69, "optB88-vdW": 0.75, "RPBE": 0.83}}, "top_above_the_free_molecule_eV": {"covered": {"rev-vdW-DF2": 0.34, "r²SCAN+rVV10": 0.22, "optB88-vdW": 0.42, "RPBE": 1.34, "range": "1.12 eV, 193% of their mean size (0.20 eV without RPBE)", "signs": "agree"}, "clean": {"rev-vdW-DF2": -0.37, "r²SCAN+rVV10": -0.5, "optB88-vdW": -0.3, "RPBE": 0.38}}, "top_above_the_products_eV": {"covered": {"rev-vdW-DF2": 1.25, "r²SCAN+rVV10": 1.4, "optB88-vdW": 1.21, "RPBE": 1.03, "range": "0.37 eV, 30% of their mean size (0.19 eV without RPBE)"}, "clean": {"rev-vdW-DF2": 1.27, "r²SCAN+rVV10": 1.43, "optB88-vdW": 1.32, "RPBE": 1.37}}, "reaction_energy_eV": {"covered": {"rev-vdW-DF2": 0.06, "r²SCAN+rVV10": -0.03, "optB88-vdW": 0.22, "RPBE": 0.43, "range": "0.46 eV, 249% of their mean size (0.25 eV without RPBE)", "signs": "too near zero to tell"}, "clean": {"rev-vdW-DF2": -0.6, "r²SCAN+rVV10": -0.74, "optB88-vdW": -0.57, "RPBE": -0.54}}, "rise_of_the_top_from_the_clean_face_eV": {"rev-vdW-DF2": 0.72, "r²SCAN+rVV10": 0.73, "optB88-vdW": 0.72, "RPBE": 0.96, "range": "0.24 eV, 31% of their mean size (0.01 eV without RPBE)", "signs": "agree"}, "rates": {"about": "By transition-state theory, at kT/h over the highest in free energy of the top and the two sides, with no tunnelling, diffusion or count of equivalent paths. Where two fragments meet, a constant is per site, and is to be multiplied by both coverages. The adsorbate's atoms vibrate harmonically on a rigid slab, with imaginary modes and those under 50 cm⁻¹ raised to that, which understates the entropy of what is loosely bound. They leave out the layer's own vibrations and the entropy of its arrangements.", "°C": [200, 300, 400], "forward": {"rev-vdW-DF2_zero_point_change_to_the_top_eV": -0.15, "rev-vdW-DF2_prefactor_over_the_top_at_300_°C_per_s": "4.7e+12", "log10_rate_constant_per_s": {"rev-vdW-DF2": [0.2, 2.4, 4.0], "r²SCAN+rVV10": [-0.4, 1.9, 3.6], "optB88-vdW": [-1.1, 1.4, 3.1], "RPBE": [-1.3, 1.2, 2.9], "range": [1.5, 1.2, 1.1], "range_without_RPBE": [1.3, 1.0, 0.9]}}, "backward": {"rev-vdW-DF2_zero_point_change_to_the_top_eV": -0.03, "rev-vdW-DF2_prefactor_over_the_top_at_300_°C_per_s": "1.9e+13", "log10_rate_constant_per_s": {"rev-vdW-DF2": [0.2, 2.5, 4.2], "r²SCAN+rVV10": [-1.4, 1.2, 3.1], "optB88-vdW": [0.7, 2.9, 4.5], "RPBE": [2.6, 4.5, 5.8], "range": [4.0, 3.3, 2.7], "range_without_RPBE": [2.1, 1.7, 1.4]}}, "from_the_gas": {"about": "Of an ideal gas that is trapped at every collision, and then either leaves or takes this step, on 15 sites a nm². It assumes a free way to where the path begins, which may be a ready hole in the layer, so the real chance may be orders of magnitude lower.", "collisions_per_site_and_s_at_10_Pa": [14000.0, 13000.0, 12000.0], "log10_chance_per_collision_if_the_way_in_is_free": {"rev-vdW-DF2": [-7.1, -6.5, -6.1], "r²SCAN+rVV10": [-5.8, -5.4, -5.2], "optB88-vdW": [-7.9, -7.2, -6.7], "RPBE": [-17.7, -15.3, -13.5], "range": [11.9, 9.9, 8.3], "range_without_RPBE": [2.1, 1.8, 1.5]}}}, "in_rev-vdW-DF2": {"apart": {"CH3OH*": "O to 2 Mo", "CH2OH*": "C to 2 Mo; O to 1 Mo", "H*": "H to 3 Mo"}, "along_the_path": {"before": {"eV_against_the_top_on_the_structures_mesh": -1.03, "parting_C1–H4_Å": 1.09, "bonded": "O to 1 Mo"}, "top": {"eV_against_the_top_on_the_structures_mesh": 0.0, "parting_C1–H4_Å": 1.53, "bonded": "C to 1 Mo; H to 2 Mo; O to 1 Mo"}, "after": {"eV_against_the_top_on_the_structures_mesh": -0.56, "parting_C1–H4_Å": 2.35, "bonded": "C to 1 Mo; H to 3 Mo; O to 1 Mo"}}, "at_the_top": {"bonds_to_the_slab_Å": {"C1–Mo(s)": [2.31], "H4–Mo(s)": [1.82, 2.09], "O5–Mo(s)": [2.38]}, "own_bonds_Å": {"C1–H2": 1.09, "C1–H3": 1.1, "C1–O5": 1.43, "O5–H6": 0.98}, "bader_charge_e": -0.23, "bader_charges_e": {"C1": 0.26, "H2": 0.07, "H3": 0.06, "H4": -0.14, "O5": -1.06, "H6": 0.58}, "work_function_eV": {"the_layer_alone": 5.08, "with_it": 4.62}, "wavenumbers_cm-1": "935i 113 143 163 222 434 513 596 890 969 1055 1144 1266 1419 1617 2976 3060 3503", "to_the_nearest_spectators_Å": ["H6–Cl(l) 2.36", "H4–Cl(l) 2.89", "H2–Cl(l) 2.96"], "structure_Å": "C1 0.00 0.00 2.18; H2 0.89 -0.50 2.58; H3 -0.92 -0.40 2.63; H4 -0.58 -0.46 0.84; O5 0.12 1.41 2.34; H6 -0.75 1.83 2.51; Mo(s) 0.50 0.79 0.08; Mo(s) -0.33 -1.50 -0.95; Cl(l) -1.73 3.87 1.85; Cl(l) -0.20 -3.32 0.75; Cl(l) 3.26 -2.17 1.99"}}, "run_times": ["a search for a fragment's layers with the learned potential PET-MAD (84 atoms): 1,745 s on 16 vCPUs (AMD EPYC).", "anneals by molecular dynamics, and relaxations with a learned potential, and not DFT (74 atoms): 164 s on one shared H100.", "relaxations with a learned potential, and not DFT (74 atoms): 1 s on one shared H100.", "rev-vdW-DF2 relaxation of a slab in our DFT code, 5 runs (74 atoms): 88 to 111 s each on 16 vCPUs (AMD EPYC, Intel Xeon).", "rev-vdW-DF2 single point on a slab in our DFT code, with a search for lower electronic states, 3 runs (74 to 80 atoms): 23 to 445 s each on 16 vCPUs (AMD EPYC, Intel Xeon).", "a search for a fragment's poses with the learned potential PET-MAD (72 atoms): 202 s on 16 vCPUs (Intel Xeon).", "a search for a step's saddles with the learned potential PET-MAD, 2 runs (72 to 80 atoms): 638 to 658 s each on 16 vCPUs (AMD EPYC).", "a search for a fragment's poses among spectators with the learned potential PET-MAD (80 atoms): 438 s on 16 vCPUs (Intel Xeon).", "rev-vdW-DF2 search for a saddle and its ends in our DFT code, with the learned potential PET-MAD choosing the steps (80 atoms): 1,605 s on 16 vCPUs (AMD EPYC).", "r²SCAN+rVV10 single point on a slab in our DFT code, with a search for lower electronic states, 2 runs (74 to 80 atoms): 144 to 201 s each on 16 vCPUs (AMD EPYC).", "optB88-vdW single point on a slab in our DFT code, with a search for lower electronic states, 2 runs (74 to 80 atoms): 78 to 146 s each on 16 vCPUs (AMD EPYC, Intel Xeon).", "RPBE single point on a slab in our DFT code, with a search for lower electronic states, 2 runs (74 to 80 atoms): 47 to 65 s each on 16 vCPUs (AMD EPYC).", "rev-vdW-DF2 force constants of an adsorbate by finite differences in our DFT code (80 atoms): 683 s on 16 vCPUs (Intel Xeon)."]}